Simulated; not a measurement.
{"formula": "WO3", "space_group": "P2_1/c", "property": "a dopant's or impurity's charge states, levels and formation energy", "of": {"defect": "In on W's site"}, "series": ["Guests on W's site in WO3 (P2_1/c)", "In on W's site in different crystals"], "results": {"r²SCAN": {"method": {"name": "r²SCAN supercell at one k-point, searched from several starting structures in PBEsol, corrected for its size, and set against HSE06's band edges, with the energies of the states that are stable or nearly so from a larger supercell of 160 atoms", "program": "VASP 6.6.1 for the supercells and the alignment of the band edges, and our DFT code for the host's permittivities, gap in HSE06 and competing phases, with our own scripts for the search, the relaxations and the size correction", "known_error": "As it's run here, against 16 measured levels of s and p elements on a site (12 in Si or Ge), this method was 0.09 eV off on average, or 7% of the gap (34% at worst), where guessing mid-gap is 31% off. That passed our mark. It gave no value for 2 more. The tests of the method as it's run here weren't blind: the calculation, and our rules for which values count, were refined after results on those cases had been seen, though nothing was fitted to them. Formation energies were checked only for 8 interstitial 3d metals in Si, and were 0.43 eV (16%) from measured ones on average, and mostly too low.", "formation_energies": "They are VASP's, all raised by 0.38 eV, which is our DFT code's difference from it on single points at a charge of −3, each with its own elements. That is because VASP's PAW files here are lighter. At a charge of 0 the shifted energy still lies about 0.15 eV above our DFT code's. The codes' difference can change with the guest's valence and bonds, so at another charge most of that shift may not apply."}, "values": {"host_band_gap_in_HSE06_eV": 3.1, "stable_charges": null, "transition_levels": [{"charges": "+1/0", "above_valence_band_eV": 1.31, "below_conduction_band_eV": 1.79}, {"charges": "0/-1", "above_valence_band_eV": null, "below_conduction_band_eV": null}, {"charges": "-1/-3", "above_valence_band_eV": null, "below_conduction_band_eV": null}], "formation_energy_with_fermi_level_at_valence_band_top_eV": {"+1": 3.65, "0": 4.97, "-1": null, "-3": 8.98}, "formation_energy_with_fermi_level_in_mid_gap_eV": 4.32, "growth_for_these_energies": {"favours_the_defect": "most", "chemical_potentials_from_elements_at_0_K_eV": {"In": -2.99, "W": -5.96}, "in_equilibrium_with": ["O₂ gas at 1000 K and 1 bar", "solid In₂WO₆ (structure by analogy)"]}, "unpaired_electrons": {"+1": 0, "0": 1, "-1": 0, "-3": 0}}, "bader_charges": {"method": "Bader's partition of r²SCAN's density in our DFT code, on VASP's structures and spins, in units of e. They are usually much smaller than formal charges.", "by_the_cell's_charge": {"+1": {"guest": 2.08, "atom_that_it_replaces": 3.18, "nearest_neighbours": [{"element": "O", "count": 5, "mean_charge": -0.96, "in_the_perfect_crystal": -1.07}]}, "0": {"guest": 2.1, "atom_that_it_replaces": 3.18, "nearest_neighbours": [{"element": "O", "count": 6, "mean_charge": -0.82, "in_the_perfect_crystal": -1.06}]}, "−3": {"guest": 2.11, "atom_that_it_replaces": 3.18, "nearest_neighbours": [{"element": "O", "count": 6, "mean_charge": -1.07, "in_the_perfect_crystal": -1.06}]}}}, "second_code": {"method": "Our DFT code repeated the stable states in r²SCAN as single points on VASP's structures and spins, with its own PAW files and its own energies of the elements. It then searched each for a lower electronic state, with the spin free and the atoms held. The structures, the band edges, any change in a larger supercell and any hydrogen-like estimate are taken from the first calculation, so those aren't checked.", "levels_above_valence_band": {"(+1/0)": {"VASP_eV": 1.31, "dft_eV": 1.3, "difference_as_percent_of_the_gap": -0.4}}, "formation_energy_from_the_elements_in_mid_gap": {"VASP_eV": 6.91, "dft_eV": 7.29, "difference_as_percent": 5.5}, "search_by_charge": {"+1": "It found no state more than 0.05 eV lower.", "0": "It found no state more than 0.05 eV lower.", "−3": "It found no state more than 0.05 eV lower."}}}, "HSE06": {"method": {"name": "HSE06 supercell at one k-point, with the atoms relaxed from where r²SCAN left them after a search in PBEsol, and from its own state with a further hole, and corrected for its size, with r²SCAN's changes of energy in a larger supercell of 160 atoms", "program": "Our DFT code, after the semilocal runs in VASP 6.6.1, with our own scripts for the search, the relaxations and the size correction", "known_error": "As it's run here, against 18 measured levels of s and p elements on a site (13 in Si or Ge), this method was 0.08 eV off on average, or 9% of the gap (36% at worst), and mostly too high, where guessing mid-gap is 32% off. That passed our mark. The tests of the method as it's run here weren't blind: the calculation, and our rules for which values count, were refined after results on those cases had been seen, though nothing was fitted to them."}, "values": {"host_band_gap_eV": 3.17, "stable_charges": null, "transition_levels": [{"charges": "+1/0", "above_valence_band_eV": 1.4, "below_conduction_band_eV": 1.76}, {"charges": "0/-3", "above_valence_band_eV": null, "below_conduction_band_eV": null}]}}, "DD-RSH-CAM": {"method": {"name": "DD-RSH-CAM supercell at one k-point, with the atoms relaxed from where r²SCAN left them after a search in PBEsol, and from its own state with a further hole, and corrected for its size, with r²SCAN's changes of energy in a larger supercell of 160 atoms", "program": "Our DFT code, after the semilocal runs in VASP 6.6.1, with our own scripts for the search, the relaxations and the size correction", "known_error": "As it's run here, against 16 measured levels of s and p elements on a site (13 in Si or Ge), this method was 0.10 eV off on average, or 10% of the gap (42% at worst), and mostly too high, where guessing mid-gap is 31% off. That passed our mark. It gave no value for 2 more. The tests of the method as it's run here weren't blind: the calculation, and our rules for which values count, were refined after results on those cases had been seen, though nothing was fitted to them."}, "values": {"host_band_gap_eV": 3.86, "stable_charges": null, "transition_levels": [{"charges": "+1/0", "above_valence_band_eV": 1.86, "below_conduction_band_eV": 2.0}, {"charges": "0/-2", "above_valence_band_eV": null, "below_conduction_band_eV": null}, {"charges": "-2/-3", "above_valence_band_eV": 2.14, "below_conduction_band_eV": 1.72}]}}}, "agreement": "This defect has no settled list of stable charges in r²SCAN, HSE06 or DD-RSH-CAM, so the functionals aren't compared on those, or on whether it has donor or acceptor levels. The one level that can be compared is (+1/0): r²SCAN, HSE06 and DD-RSH-CAM put it 42%, 44% and 48% of the way up their gaps, and differ by 6% of the gap. Levels that aren't settled in r²SCAN, HSE06 and DD-RSH-CAM are left out of this comparison, and may differ more. These results aren't independent: the hybrids start from r²SCAN's structures and spins, from each other's, or from their own with a further hole, and try no other charge, and r²SCAN takes HSE06's band edges.", "formation_energy_from_the_elements_in_mid_gap": {"about": "The guest comes from its element at 0 K, and any atom that it replaces returns to its own, so no compound limits their chemical potentials. The Fermi level is in the middle of HSE06's gap, and each method has its own lowest charge there. The elements have r²SCAN's structures and magnetic orders in each method, but for weak moments and moves worth under 0.05 eV, and any change that r²SCAN found in a larger supercell is added in each, unless the notes on HSE06 say otherwise. Unless it's noted otherwise, the r²SCAN and rev-vdW-DF2 values are VASP's, shifted by our DFT code's difference from it on single points in r²SCAN. The HSE06 value comes from the same code and supercells as its levels, with no dispersion forces. The rev-vdW-DF2 value comes from single points in VASP on r²SCAN's structures and spins, at each charge within 0.5 eV of the lowest in r²SCAN. HSE06's and rev-vdW-DF2's formation energies haven't been checked against measurements. The shift of VASP's values is 0.38 eV upwards.", "r²SCAN": {"program": "VASP, shifted towards our DFT code", "charge": -3, "energy_eV": 7.29}, "HSE06": {"no_value": "It isn't settled in this method."}, "rev-vdW-DF2": {"program": "VASP, shifted towards our DFT code", "charge": -3, "energy_eV": 7.41}, "agreement": {"on_the_sign": "they agree", "spread_eV": 0.12, "spread_as_percent_of_the_mean_size": 2}}, "explaining_quantities": {"about": "These are for the first supercell, and the charges that came out stable, except those whose energy is only an estimate. Each functional relaxes from the last one's structure, and stops once it's predicted to gain under 8 meV more (16 in r²SCAN, after its first step), so distances may be a few hundredths of an Å off its own minimum, or still the last one's. One k-point can split bonds that should be equal, by as much as 6% for a soft centre in a narrow gap, and so a splitting of that size doesn't show a real distortion. A guest's move off its site may be false too. Orbitals are Kohn–Sham ones at the supercell's one k-point, which misses the band edges, and count from that functional's own valence-band top with no correction for the cell's charge, so they aren't transition levels. The nearest atoms needn't all be bonded.", "host_band_edges_on_r²SCAN's_structure_with_the_mean_potentials_aligned": {"r²SCAN": {"valence_band_top_eV": 0.0, "conduction_band_bottom_eV": 2.1}, "HSE06": {"valence_band_top_eV": -0.67, "conduction_band_bottom_eV": 2.43}}, "host_static_permittivity_in_r²SCAN_principal_values": [10.3, 37.6, 60.6], "r²SCAN": {"moments_and_shares": "within VASP's atomic spheres", "nearest_atoms_of_the_replaced_atom_Å": {"O": [1.76, 1.81, 1.82, 1.99, 2.02, 2.18]}, "by_charge": {"+1": {"is_settled": false, "nearest_atoms_Å": {"O": [2.03, 2.06, 2.06, 2.07, 2.17, 2.73]}, "guest_off_its_site_Å": 0.4, "largest_move_of_a_host_atom_Å": 1.91, "the_cell's_moment_μB": 0, "highest_filled_orbital": {"eV": 0.08, "percent_on_the_guest": 0}, "lowest_empty_orbital": {"eV": 2.32, "percent_on_the_guest": 0}}, "0": {"is_settled": false, "nearest_atoms_Å": {"O": [2.03, 2.04, 2.06, 2.08, 2.19, 2.26]}, "guest_off_its_site_Å": 0.48, "largest_move_of_a_host_atom_Å": 1.48, "the_cell's_moment_μB": 1, "moment_on_the_guest_μB": -0.01, "highest_filled_orbital": {"eV": 0.22, "percent_on_the_guest": 3}, "lowest_empty_orbital": {"eV": 1.88, "percent_on_the_guest": 0}}, "-3": {"is_settled": false, "nearest_atoms_Å": {"O": [2.07, 2.08, 2.08, 2.09, 2.1, 2.27]}, "guest_off_its_site_Å": 0.09, "largest_move_of_a_host_atom_Å": 0.31, "the_cell's_moment_μB": 0, "highest_filled_orbital": {"eV": -0.04, "percent_on_the_guest": 0}, "lowest_empty_orbital": {"eV": 2.31, "percent_on_the_guest": 0}}}}, "HSE06": {"moments_and_shares": "Hirshfeld's and Voronoi's, in our DFT code", "nearest_atoms_of_the_replaced_atom_Å": {"O": [1.74, 1.8, 1.81, 1.98, 2.01, 2.18]}, "by_charge": {"+1": {"is_settled": false, "nearest_atoms_Å": {"O": [2.03, 2.05, 2.05, 2.06, 2.17, 2.76]}, "guest_off_its_site_Å": 0.4, "largest_move_of_a_host_atom_Å": 1.92, "the_cell's_moment_μB": 0, "highest_filled_orbital": {"eV": 0.08, "percent_on_the_guest": 0}, "lowest_empty_orbital": {"eV": 3.35, "percent_on_the_guest": 0}}, "0": {"is_settled": false, "nearest_atoms_Å": {"O": [2.01, 2.03, 2.05, 2.08, 2.17, 2.27]}, "guest_off_its_site_Å": 0.48, "largest_move_of_a_host_atom_Å": 1.52, "the_cell's_moment_μB": 1, "moment_on_the_guest_μB": 0.01, "highest_filled_orbital": {"eV": 0.19, "percent_on_the_guest": 2}, "lowest_empty_orbital": {"eV": 3.53, "percent_on_the_guest": 0}}, "-3": {"is_settled": false, "nearest_atoms_Å": {"O": [2.06, 2.07, 2.07, 2.08, 2.09, 2.27]}, "guest_off_its_site_Å": 0.1, "largest_move_of_a_host_atom_Å": 0.3, "the_cell's_moment_μB": 0, "highest_filled_orbital": {"eV": -0.09, "percent_on_the_guest": 0}, "lowest_empty_orbital": {"eV": 3.34, "percent_on_the_guest": 0}}}}, "DD-RSH-CAM": {"moments_and_shares": "Hirshfeld's and Voronoi's, in our DFT code", "nearest_atoms_of_the_replaced_atom_Å": {"O": [1.73, 1.79, 1.8, 1.97, 1.99]}, "by_charge": {"+1": {"is_settled": false, "nearest_atoms_Å": {"O": [2.02, 2.04, 2.04, 2.04, 2.16]}, "guest_off_its_site_Å": 0.38, "largest_move_of_a_host_atom_Å": 1.91, "the_cell's_moment_μB": 0, "highest_filled_orbital": {"eV": 0.02, "percent_on_the_guest": 0}, "lowest_empty_orbital": {"eV": 4.06, "percent_on_the_guest": 0}}, "0": {"is_settled": false, "nearest_atoms_Å": {"O": [2.0, 2.02, 2.04, 2.06, 2.15, 2.27]}, "guest_off_its_site_Å": 0.47, "largest_move_of_a_host_atom_Å": 1.57, "the_cell's_moment_μB": 1, "moment_on_the_guest_μB": 0.0, "highest_filled_orbital": {"eV": 0.09, "percent_on_the_guest": 2}, "lowest_empty_orbital": {"eV": 4.33, "percent_on_the_guest": 0}}, "-2": {"is_settled": false, "nearest_atoms_Å": {"O": [2.05, 2.05, 2.07, 2.08, 2.11, 2.14]}, "guest_off_its_site_Å": 0.2, "largest_move_of_a_host_atom_Å": 0.35, "the_cell's_moment_μB": 1, "moment_on_the_guest_μB": 0.02, "highest_filled_orbital": {"eV": -0.01, "percent_on_the_guest": 0}, "lowest_empty_orbital": {"eV": 4.09, "percent_on_the_guest": 0}}, "-3": {"is_settled": false, "nearest_atoms_Å": {"O": [2.05, 2.05, 2.06, 2.07, 2.07, 2.26]}, "guest_off_its_site_Å": 0.1, "largest_move_of_a_host_atom_Å": 0.33, "the_cell's_moment_μB": 0, "highest_filled_orbital": {"eV": -0.13, "percent_on_the_guest": 0}, "lowest_empty_orbital": {"eV": 4.09, "percent_on_the_guest": 0}}}}}, "structure": {"host": {"relaxed_in": "r²SCAN", "relaxed_by": "our DFT code", "cell": {"a": 5.285, "b": 5.195, "c": 7.74, "beta": 91.36}, "sites": [["W", "4e", 0.2458, 0.2352, 0.2141], ["O", "4e", 0.0393, 0.5369, 0.2825], ["O", "4e", 0.2482, 0.1853, 0.494], ["O", "4e", 0.469, 0.5314, 0.7175]], "starting_structure": "a calculated one from the Materials Project"}, "defect_in_r²SCAN": {"supercell_vectors_Å": [[0.0, -10.39, 0.0], [10.571, 0.0, 0.012], [5.093, -5.195, 7.743]], "the_16_nearest_atoms_from_the_guest_by_charge_Å": {"+1, not settled": [["O", -1.69, -1.04, -0.44], ["O", 1.61, 1.26, 0.19], ["O", -1.11, 1.7, 0.37], ["O", 0.12, -0.63, 1.97], ["O", 1.23, -1.46, -1.03], ["O", 1.72, -0.52, -2.05], ["W", 0.09, 0.04, 3.6], ["W", -2.58, -2.51, 0.16], ["W", -2.61, 2.62, 0.2], ["O", 2.5, -2.14, 1.82], ["W", 2.76, -2.59, 0.13], ["O", -1.14, -3.62, 0.12], ["W", 2.73, 2.66, 0.18], ["O", -2.34, 2.25, -2.03], ["O", -1.52, 1.1, 3.34], ["O", 3.72, -0.97, -0.32]], "0, not settled": [["O", 1.69, 1.1, 0.28], ["O", -0.2, -0.61, 1.94], ["O", 1.24, -1.55, -0.53], ["O", -1.13, 1.73, 0.26], ["O", -1.35, -0.25, -1.71], ["O", -0.22, 0.31, -2.23], ["W", -0.18, 0.17, 3.54], ["O", -1.05, -3.43, -0.15], ["W", 2.55, 2.61, 0.06], ["W", 2.61, -2.56, 0.07], ["W", -2.62, 2.69, 0.12], ["O", 1.03, 1.49, 3.32], ["O", 2.54, -2.18, 1.79], ["O", 1.06, 3.72, -0.37], ["O", -2.6, -2.27, 1.78], ["W", -2.78, -2.73, 0.08]], "-3, not settled": [["O", 1.17, -1.7, -0.19], ["O", -1.75, -1.11, -0.17], ["O", 0.05, 0.48, -2.03], ["O", -1.12, 1.68, 0.55], ["O", 1.68, 1.12, 0.56], ["O", -0.04, -0.45, 2.22], ["W", -2.51, -2.61, 0.47], ["W", 2.55, -2.64, 0.47], ["W", -2.67, 2.55, 0.49], ["W", 2.74, 2.54, 0.5], ["O", -2.53, 2.24, -1.71], ["O", 1.12, 3.65, -0.04], ["O", -1.02, -3.67, 0.45], ["O", -1.0, -1.5, -3.38], ["W", 0.09, 0.2, -3.83], ["O", 3.72, -1.03, -0.01]]}}}, "notes": {"on all the methods": ["Charges from +1 to −3 were calculated, in a supercell of 64 atoms whose images lie 10.4 Å apart. There, at one mean-value k-point, away from Γ, VASP relaxed 95 defect structures with PBEsol, and then, with r²SCAN, the best at each charge that the defect held. A relaxation stops, often at its first step in the second functional, once it is predicted to gain under 4 meV more in the first or 8 meV in the second (16 after its first step), and that gain is counted. One that runs out of steps may have up to 50 meV left. The size correction (after Kumagai and Oba) uses a static permittivity of 10 to 61 by axis. Of the structures in PBEsol, 36 began from random distortions, at charges of +1, 0 and −3, and 21 of these came to no usable end. Where PBEsol left other forms near the best there, the lowest few were relaxed in r²SCAN too. Last, four in PBEsol began from the best structure of a nearby charge. That stage found no clearly lower state that is counted.", "This In has no valence electron left to give once the defect's charge is −3, so at +1 the further holes are on the host's atoms.", "Only the nearest neighbours are listed, so longer bonds may be left out.", "Every value leaves out spin–orbit coupling, which in r²SCAN narrows the host's gap by 0.05 eV (2%).", "The host was relaxed with its symmetry kept. On a coarser k-mesh that both codes took, VASP's gap with the supercell's PAW files differs from our DFT code's in HSE06 by −0.182 eV (−5.9%), and in DD-RSH-CAM by −0.275 eV (−7.0%). The conduction-band bottom is set by our DFT code's gap, so depths below it from VASP's cells would change by as much against VASP's own.", "DD-RSH-CAM's share of exact exchange comes from the electronic permittivity in r²SCAN, and wasn't made self-consistent. Fitted to the screening in the random-phase approximation on r²SCAN's bands, its inverse range is 1.33 Å⁻¹.", "The search can still miss a lower structure. In 91 settled defects of a random sample, twelve further random starting structures at each charge that they held lowered the least energy at some Fermi level by over 0.1 eV in 11, in r²SCAN's first supercell. The median of those falls was 0.4 eV (17% of the gap), and the largest 1.9 eV. Counting unstable charges too, 27 of 424 states fell by over 0.1 eV. This record's values include no such further random structures.", "To scale any error here, 0.1 eV is 3.2% of this crystal's gap in HSE06. The tests and other runs of ours that the methods' notes cite mostly used earlier builds of the programs."], "on r²SCAN": ["Aligned by the mean electrostatic potential, HSE06's valence-band top lies 0.67 eV below r²SCAN's, and its conduction-band bottom 0.33 eV above r²SCAN's, whose gap is 2.10 eV with the supercell's settings. Unless it is said below, a deep level stays put while those edges move, so its depth changes by that edge's shift.", "With r²SCAN, VASP also relaxed the states that are stable or nearly so in a larger supercell, of 160 atoms whose images lie 13.9 Å apart, and corrected them likewise. That changed their energies by +0.03 eV at +1, +0.04 eV at 0, +0.15 eV at −1, −0.04 eV at −2 with the hole trapped and +0.02 eV at −3. The results include those changes, while the structures and the relaxation that follows a capture are the first cell's. Any other charge takes the change of the nearest one that was repeated without a trapped carrier. Counting from the valence-band top, the first cell alone gave (+1/0) at 1.31 eV; (0/−3) at 1.34 eV. Not all of that is settled.", "At a charge of −3, it has 6 O at 2.07 to 2.27 Å, where W had 6 O at 1.75 to 2.18 Å. At a charge of 0, with one unpaired electron and 93% of the atoms' spin on two O, it has 6 O at 2.03 to 2.26 Å, where W had 6 O at 1.75 to 2.18 Å, and lies 0.5 Å off the site, and one O atom has moved 1.5 Å off its site, and two O have formed a bond of 1.37 Å. At a charge of +1, it has 5 O at 2.03 to 2.17 Å, where W had 6 O at 1.75 to 2.18 Å (of which 1 O is now 2.73 Å away), and lies 0.4 Å off the site, and one O atom has moved 1.9 Å off its site, and two O have formed a bond of 1.46 Å.", "At a charge of +1 the defect can capture an electron from the conduction-band bottom, which frees 1.79 eV. Its luminescence isn't settled, since with the atoms held the charge of 0 didn't stay on the defect, so these numbers are only for information. The atoms then rearrange, by 14.7 amu^½ Å in mass-weighted distance, and give 1.86 eV to phonons, which is more than that, so it gives off no light. Of that relaxation, 0.14 eV is the correction for the cell's size, mostly for the ions' polarisation beyond it. The motion and its forces are only those within the cell. An atom moves by 1.5 Å or more, even to the nearest copy of the final structure. Any error in HSE06's gap passes into these energies. So this capture's relaxation probably includes a step from one well to another, which one pair of parabolas doesn't describe, and no phonon energy, Huang–Rhys factor, barrier or width is given.", "The closed shell at a charge of −1 came out unstable beside a stable open one, from whose structure it may not have been started. So a lower form or spin of it may have been missed, and its energy and levels aren't settled.", "These numbers aren't settled, and are only for information. The charges that came out stable are +1, 0 and −3. With the Fermi level at the valence-band top, the formation energy came out at 7.29 eV at a charge of −1. Counted from the valence-band top, the runs put the level (0/−3) at 1.34 eV.", "With the Fermi level at the valence-band top, the formation energy is 7.79 eV at a charge of −2. By these runs that charge is never stable.", "O₂ is taken as no richer than at 1000 K and 1 bar, and all else is at 0 K. With the Fermi level less than 0.11 eV below the conduction-band bottom its energy is below zero, so it would form until it had pushed the Fermi level back.", "Its structure at a charge of −1 isn't described here, and may differ by bonds that are broken or made. In such a compound of W, HSE06's gap may be too wide as well as too narrow, and the levels' depths err with it. The edges' error also passes into the formation energies of charged states, and of those with a shallow or localised carrier.", "The chemical potentials rest on energies at 0 K in r²SCAN, by our DFT code, of the elements, the host and any competing phases, each relaxed within its symmetry and searched for lower magnetic states in small cells. Those phases were picked from lists of known and predicted crystals by earlier calculations and learned potentials' estimates, so one may have been missed. Unmeasured cells that seem to be only the host with a little of the guest weren't counted.", "The potentials depend on a compound of which our lists have no measured structure. If it isn't really so stable, the defect would usually cost less.", "Between the charges +1 and 0 this In's Bader charge changes by only 0.02 e, so the carriers that make that difference probably lie mostly on the host's atoms.", "Between the charges 0 and −3 this In's Bader charge changes by only 0.01 e, so the carriers that make that difference probably lie mostly on the host's atoms."], "on HSE06": ["Our DFT code then relaxed the perfect cell and six of the defect's structures in HSE06, on the same lattice. The perfect cell's atoms moved by up to 0.07 Å, which gained 0.30 eV, and the defect's structures were given the same moves beforehand. The valence-band top and the gap of 3.17 eV are HSE06's by our DFT code for the crystal's own cell, whose atoms were relaxed likewise, but on a k-mesh and with its symmetry kept. That widened the gap by 0.06 eV.", "The study in r²SCAN has these doubts. The closed shell at a charge of −1 came out unstable beside a stable open one, from whose structure it may not have been started. So a lower form or spin of it may have been missed, and its energy and levels aren't settled. But for a further hole, the hybrid started only from its structures, so a level beside a charge of −1 isn't settled here either.", "At each structure's end our DFT code searched for a lower electronic state, with the net spin free. The atoms were held in that search, so it can miss a state that is lower only once they have moved. For the states that count it found none more than 0.03 eV lower.", "At a charge of +1 the defect was also relaxed from this hybrid's state at a charge of 0, with a further hole put on another O nearby, which gave no clearly lower state with that hole trapped.", "With r²SCAN, VASP also relaxed the states that are stable or nearly so in a larger supercell, of 160 atoms whose images lie 13.9 Å apart, and corrected them likewise. That changed their energies by +0.03 eV at +1, +0.04 eV at 0, +0.15 eV at −1, −0.04 eV at −2 and +0.02 eV at −3. HSE06 wasn't run in that cell, and its energies at those charges are given the same changes. Any other charge takes the change of the nearest one that was repeated without a trapped carrier. Where its own hole is spread and not trapped, that state takes the change of the one without it.", "As the Fermi level rises through the gap, the defect's charge seems to go from +1 to 0, then −3. (+1/0) lies 1.40 eV above the valence-band top and 1.76 eV below the conduction-band bottom. (0/−3) isn't settled, and came out 1.43 eV above the valence-band top and 1.73 eV below the conduction-band bottom. It takes more than one electron at once (negative U), and there the charge −1 lies 1.05 eV higher and −2 lies 0.20 eV higher.", "Counting from the valence-band top, the study from r²SCAN's energies, in HSE06's gap of 3.10 eV on r²SCAN's structure, has (+1/0) at 1.32 eV; (0/−3) at 1.34 eV. Not all of that study's levels are settled.", "At a charge of −3, it has 6 O at 2.06 to 2.27 Å, where W had 6 O at 1.74 to 2.18 Å. At a charge of 0, with one unpaired electron and 95% of the atoms' spin on two O, it has 6 O at 2.01 to 2.27 Å, where W had 6 O at 1.74 to 2.18 Å, and lies 0.5 Å off the site, and one O atom has moved 1.5 Å off its site, and two O have formed a bond of 1.33 Å. At a charge of +1, it has 5 O at 2.03 to 2.17 Å, where W had 6 O at 1.74 to 2.18 Å (of which 1 O is now 2.76 Å away), and lies 0.4 Å off the site, and one O atom has moved 1.9 Å off its site, and two O have formed a bond of 1.41 Å.", "The defect's own relaxation in HSE06 gained 0.18 eV at +1, 0.06 eV at 0, 0.08 eV at −1, 0.08 eV at −2 and 0.04 eV at −3.", "At a charge of +1 the defect can capture an electron from the conduction-band bottom, which frees 1.76 eV. Its luminescence isn't settled, since with the atoms held the charge of 0 didn't stay on the defect, so these numbers are only for information. The atoms then rearrange, by 15.0 amu^½ Å in mass-weighted distance, and give 1.92 eV to phonons, which is more than that, so it gives off no light. Of that relaxation, 0.14 eV is the correction for the cell's size, mostly for the ions' polarisation beyond it. The motion and its forces are only those within the cell. An atom moves by 1.5 Å or more, even to the nearest copy of the final structure. Any error in HSE06's gap passes into these energies. So this capture's relaxation probably includes a step from one well to another, which one pair of parabolas doesn't describe, and no phonon energy, Huang–Rhys factor, barrier or width is given.", "In such a compound of W, HSE06's gap may be too wide as well as too narrow, and the levels' depths err with it.", "The search can miss holes that are trapped on separate anions, and the hybrid was given a further start for them only where its notes say so, on one choice of atoms. So a state with several holes may lie lower than any here, by some tenths of an eV or more, which would move or add levels on the valence band's side."], "on DD-RSH-CAM": ["Our DFT code then relaxed the perfect cell and six of the defect's structures in DD-RSH-CAM, on the same lattice. The perfect cell's atoms moved by up to 0.16 Å, which gained 1.24 eV, and the defect's structures were given the same moves beforehand. The valence-band top and the gap of 3.86 eV are DD-RSH-CAM's by our DFT code for the crystal's own cell, whose atoms were relaxed likewise, but on a k-mesh and with its symmetry kept. That narrowed the gap by 0.04 eV. DD-RSH-CAM's share of exact exchange falls from 100% at short range to 19% at long range, which is the inverse of the crystal's electronic permittivity, and is half way between at 0.4 Å. Where a band edge is made of d levels whose shell isn't full, DD-RSH-CAM's gap can be far too wide: by 1 to 3 eV in the monoxides from MnO to NiO (Liu et al., 2020, J. Phys.: Condens. Matter 32, 015502). In our tests it is 0.7 eV too wide in TiO₂, whose shell is empty, and in LiCoO₂, whose cobalt has no moment, it is 6.5 eV where HSE06 gives 4.2.", "The study in r²SCAN has these doubts. The closed shell at a charge of −1 came out unstable beside a stable open one, from whose structure it may not have been started. So a lower form or spin of it may have been missed, and its energy and levels aren't settled. But for a further hole, the hybrid started only from its structures, so a level beside a charge of −1 isn't settled here either.", "At each structure's end our DFT code searched for a lower electronic state, with the net spin free. The atoms were held in that search, so it can miss a state that is lower only once they have moved. For the states that count it found none more than 0.03 eV lower.", "At a charge of +1 the defect was also relaxed from this hybrid's state at a charge of 0, with a further hole put on another O nearby, which gave no clearly lower state with that hole trapped.", "With r²SCAN, VASP also relaxed the states that are stable or nearly so in a larger supercell, of 160 atoms whose images lie 13.9 Å apart, and corrected them likewise. That changed their energies by +0.03 eV at +1, +0.04 eV at 0, +0.15 eV at −1, −0.04 eV at −2 and +0.02 eV at −3. DD-RSH-CAM wasn't run in that cell, and its energies at those charges are given the same changes. Any other charge takes the change of the nearest one that was repeated without a trapped carrier. Where its own hole is spread and not trapped, that state takes the change of the one without it.", "As the Fermi level rises through the gap, the defect's charge seems to go from +1 to 0, then −2, then −3. (+1/0) lies 1.86 eV above the valence-band top and 2.00 eV below the conduction-band bottom. (0/−2) isn't settled, and came out 1.99 eV above the valence-band top and 1.87 eV below the conduction-band bottom. It takes more than one electron at once (negative U), and there the charge −1 lies 1.18 eV higher. (−2/−3) lies 2.14 eV above the valence-band top and 1.72 eV below the conduction-band bottom.", "Counting from the valence-band top, the study from r²SCAN's energies, in HSE06's gap of 3.1 eV, has (+1/0) at 1.32 eV; (0/−3) at 1.34 eV. That puts (+1/0) 1.79 eV and (0/−3) 1.77 eV below HSE06's conduction-band bottom. Not all of that study's levels are settled.", "At a charge of −3, it has 6 O at 2.05 to 2.26 Å, where W had 6 O at 1.72 to 2.18 Å. At a charge of −2, with one unpaired electron and 88% of the atoms' spin on one O, it has 6 O at 2.05 to 2.14 Å, where W had 6 O at 1.72 to 2.18 Å. At a charge of 0, with one unpaired electron and 96% of the atoms' spin on two O, it has 6 O at 2.00 to 2.27 Å, where W had 6 O at 1.72 to 2.18 Å, and lies 0.5 Å off the site, and one O atom has moved 1.6 Å off its site, and two O have formed a bond of 1.30 Å. At a charge of +1, it has 5 O at 2.02 to 2.16 Å, where W had 6 O at 1.72 to 2.18 Å (of which 1 O is now 2.77 Å away), and lies 0.4 Å off the site, and one O atom has moved 1.9 Å off its site, and two O have formed a bond of 1.37 Å.", "The defect's own relaxation in DD-RSH-CAM gained 0.64 eV at +1, 0.21 eV at 0, 0.33 eV at −1, 0.16 eV at −2 and 0.10 eV at −3.", "At a charge of +1 the defect can capture an electron from the conduction-band bottom, which frees 2.00 eV. Its luminescence isn't settled, since a carrier has a wide orbital, which in so small a cell gains too much by exchange with itself, so these numbers are only for information. The atoms then rearrange, by 15.1 amu^½ Å in mass-weighted distance, and give 1.92 eV to phonons, so the emission peaks at 0.08 eV. Of that relaxation, 0.13 eV is the correction for the cell's size, mostly for the ions' polarisation beyond it. The motion and its forces are only those within the cell. An atom moves by 1.5 Å or more, even to the nearest copy of the final structure. Any error in DD-RSH-CAM's gap passes into these energies. So this capture's relaxation probably includes a step from one well to another, which one pair of parabolas doesn't describe, and no phonon energy, Huang–Rhys factor, barrier or width is given.", "The search can miss holes that are trapped on separate anions, and the hybrid was given a further start for them only where its notes say so, on one choice of atoms. So a state with several holes may lie lower than any here, by some tenths of an eV or more, which would move or add levels on the valence band's side."]}, "run_times": ["HSE06 single point, with a search for lower states, in our DFT code, 2 runs (64 atoms): 280 to 390 s each on 8 vCPUs (AMD EPYC).", "HSE06 relaxation, with a search for lower states, in our DFT code, 7 runs (64 atoms): 168 to 1,660 s each on 8 vCPUs (AMD EPYC, Intel Xeon).", "HSE06 band edges of the host in our DFT code (16 atoms): 20 s on 16 vCPUs (AMD EPYC).", "HSE06 relaxation of the host's own cell in our DFT code (16 atoms): 77 s on 8 vCPUs (AMD EPYC).", "HSE06 band edges of the host in our DFT code (16 atoms): 58 s on 8 vCPUs (Intel Xeon).", "DD-RSH-CAM single point, with a search for lower states, in our DFT code, 2 runs (64 atoms): 447 to 540 s each on 8 vCPUs (AMD EPYC).", "DD-RSH-CAM relaxation, with a search for lower states, in our DFT code, 7 runs (64 atoms): 377 to 4,289 s each on 8 vCPUs (AMD EPYC, Intel Xeon).", "DD-RSH-CAM band edges of the host in our DFT code (16 atoms): 30 s on 16 vCPUs (AMD EPYC).", "DD-RSH-CAM relaxation of the host's own cell in our DFT code (16 atoms): 395 s on 8 vCPUs (Intel Xeon).", "DD-RSH-CAM band edges of the host in our DFT code (16 atoms): 154 s on 8 vCPUs (Intel Xeon).", "HSE06 single point of a reference in our DFT code, 2 runs (1 atoms): 19 to 26 s each on 8 vCPUs (AMD EPYC).", "r²SCAN single point, with a search for lower states, in our DFT code, 4 runs (64 atoms): 40 to 78 s each on 8 vCPUs (AMD EPYC, Intel Xeon).", "r²SCAN single point of a reference in our DFT code, 2 runs (1 atoms): 4 s each on 8 vCPUs (AMD EPYC)."]}